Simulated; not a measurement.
{"formula": "Ca2ZrS4", "space_group": "Pbam", "property": "orbital make-up of the electronic states", "method": {"name": "r²SCAN, with Löwdin's projections of the states", "program": "our DFT code", "known_error": "In our tests on 61 crystals, our DFT code and VASP agreed within 0.05 eV on a centre and 1 point on a share nine times in ten, but another choice of orbitals often changes a share by 10 to 60% of itself, and typically moves a centre by 0.1 eV, or by 0.3 for an early metal's d and 0.7 for a metal's p."}, "notes": ["Our DFT code projects the states on free atoms' orbitals, made orthogonal by Löwdin's method, and our own script averages over energy, so counts and shares are approximate.", "A shell's centre is the mean energy of the middle 80% of its filled states, over all its element's atoms, and its marks are the means around their 10% and 90% points. Its count includes its share of the bonds, so a formally empty shell has one too.", "Energies are from the valence-band top, and states are counted down to −17 eV. A shell may have gaps between its marks, so its centre is a mean and needn't be a level. Weight in a distant band can pull a mark far out, and the centre too.", "The shares of the highest filled and the lowest empty state are means over any states that are degenerate with them. Those within 0.3 eV can differ, since a flatter band nearby can outweigh that state.", "The rest of the states lies in shells that aren't named, such as most elements' outer s, or in no orbital, as between the atoms. Most metals' empty p shells aren't projected on, so their neighbours' counts and shares take in part of that weight.", "The empty d shell of Ca is projected on for the shares, and not for the counts.", "The d shell of Ca is wide enough to take in part of the neighbours' states, so its weight in the filled states can be too high.", "The remaining notes are on the crystal's structure and ground state.", "The gap in r²SCAN is typically 20 to 30% too narrow, by our tests."], "structure": {"cell": {"a": 6.999, "b": 11.764, "c": 3.888}, "sites": [["Ca", "4g", 0.0943, 0.3169, 0], ["Zr", "2b", 0, 0, 0.5], ["S", "4g", 0.238, 0.0453, 0], ["S", "4h", 0.1213, 0.7965, 0.5]], "relaxed_in": "r²SCAN", "starting_structure": "a calculated one from the Alexandria database"}, "values": {"filled_shells": {"Zr 4d": {"electrons_per_atom": 2.5, "centre_eV": null, "lower_mark_eV": null, "upper_mark_eV": -1.6}, "S 3p": {"electrons_per_atom": 5.1, "centre_eV": -2.03, "lower_mark_eV": -3.4, "upper_mark_eV": -0.7}}, "shares_within_0.3_eV_of_the_valence_band_top_percent": {"S 3p": 94, "Ca 3d": 2, "Zr 4d": 1, "the rest": 2}, "shares_within_0.3_eV_of_the_conduction_band_bottom_percent": {"Zr 4d": 77, "S 3p": 10, "Ca 3d": 4, "the rest": 8}, "shares_of_the_highest_filled_state_percent": {"S 3p": 96, "Ca 3d": 2, "the rest": 2}, "shares_of_the_lowest_empty_state_percent": {"Zr 4d": 76, "Ca 3d": 9, "S 3p": 7, "the rest": 8}}, "ground_state": {"method": "r²SCAN", "program": "our DFT code", "energy_above_hull_meV_per_atom": 23, "magnetic_order": "none"}, "notes_on_the_results": {"notes": ["Part of Zr 4d lies far down, among the s bands, which pull its lower mark down to −9.8 eV, and can pull its centre too, which comes out at −3.25 eV, so neither is given as a value.", "The remaining notes are on the crystal's structure and ground state.", "Another structure of this formula, one from our own calculations in space group Cmmm, lies 21 meV per atom below the crystal."]}, "run_times": {"this_property": ["Our DFT code, r²SCAN single point with density of states, 2 runs (14 atoms, 84 k-points, 560-point k-mesh for the density of states): 19 to 22 s each on 16 vCPUs (AMD EPYC).", "Of these, the runs added for the analysis of the shells (methods run: r²SCAN) used 5.1 vCPU-minutes.", "Of these, the runs added for the analysis of the band edges (methods run: r²SCAN) used 5.9 vCPU-minutes.", "A calculation may also rest on runs that weren't added for it."]}}